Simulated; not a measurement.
{"formula": "C4H12N10O8", "space_group": "P-1", "property": "Bader charges", "method": {"name": "r²SCAN+rVV10, with Bader's analysis of the density", "program": "our DFT code", "known_error": "In our tests on over 100 crystals, our DFT code's and VASP's mean charges of an element differed by 0.01 e in the median, and by about 0.3 e at most, in perchlorates, where our DFT code's match a calculation with all the electrons."}, "notes": ["Sites are numbered by element in the order of the structure's list, and are given only where an element's atoms differ by 0.05 e or more.", "A Bader charge is not an oxidation state: in a salt it's usually smaller, and in an alloy it also counts how the atoms share the space.", "Our own script averages the atoms' charges, and gives any maximum of the density on a bond between two like atoms of a non-metal or metalloid to those atoms."], "caution": "The crystal's structure or ground state is in some doubt; see the notes after the results.", "values": {"mean_charges_e": {"C": 1.24, "H": 0.55, "O": -0.72, "N": -0.58}, "charges_of_unlike_sites_e": {"C1": 1.02, "C2": 1.46, "H1": 0.63, "H2": 0.63, "H3": 0.52, "H4": 0.51, "H5": 0.48, "H6": 0.53, "O1": -0.65, "O2": -1.25, "O3": -0.46, "O4": -0.53, "N1": -1.19, "N2": -0.16, "N3": -0.65, "N4": 0.31, "N5": -1.19}, "mean_basin_volumes_Å3": {"C": 6.4, "H": 2.3, "O": 16.5, "N": 11.9}}, "structure": {"cell": {"a": 6.272, "b": 6.735, "c": 8.194, "alpha": 69.21, "beta": 84.22, "gamma": 71.49}, "sites": [["C", "2i", 0.0608, 0.3886, 0.0041], ["C", "2i", 0.21, 0.0468, 0.0768], ["H", "2i", 0.0958, 0.3103, 0.402], ["H", "2i", 0.206, 0.3246, 0.5576], ["H", "2i", 0.2803, 0.9487, 0.6173], ["H", "2i", 0.2967, 0.6739, 0.6874], ["H", "2i", 0.3759, 0.7807, 0.818], ["H", "2i", 0.4681, 0.2444, 0.3592], ["O", "2i", 0.1601, 0.4673, 0.7023], ["O", "2i", 0.2249, 0.2355, 0.4816], ["O", "2i", 0.2698, 0.7595, 0.337], ["O", "2i", 0.3651, 0.6834, 0.0976], ["N", "2i", 0.0988, 0.2033, 0.1442], ["N", "2i", 0.1533, 0.3345, 0.8598], ["N", "2i", 0.2478, 0.1151, 0.9051], ["N", "2i", 0.2861, 0.8157, 0.1781], ["N", "2i", 0.3708, 0.7883, 0.6917]], "relaxed_in": "r²SCAN+rVV10", "starting_structure": "a measured one from the Crystallography Open Database"}, "ground_state": {"method": "r²SCAN+rVV10", "program": "our DFT code", "energy_above_hull_meV_per_atom": 390, "magnetic_order": "none"}, "notes_on_the_results": {"notes": ["The remaining notes are on the crystal's structure and ground state.", "In our tests on crystals of molecules, so narrow a gap in r²SCAN+rVV10 was typically 25 to 40% narrower than HSE06's, which may itself be too narrow."]}, "run_times": {"this_property": ["Our DFT code, r²SCAN+rVV10 single point with Bader charges (34 atoms, 120 k-points): 22 s on 16 vCPUs (AMD EPYC)."]}}